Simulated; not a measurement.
{"formula": "Ba2CaSi4B2O14", "space_group": "I-42m", "property": "Bader charges", "method": {"name": "r²SCAN, with Bader's analysis of the density", "program": "our DFT code", "known_error": "In our tests on over 100 crystals, our DFT code's and VASP's mean charges of an element differed by 0.01 e in the median, and by about 0.3 e at most, in perchlorates, where our DFT code's match a calculation with all the electrons."}, "notes": ["Sites are numbered by element in the order of the structure's list, and are given only where an element's atoms differ by 0.05 e or more.", "A Bader charge is not an oxidation state: in a salt it's usually smaller, and in an alloy it also counts how the atoms share the space.", "Our own script averages the atoms' charges, and gives any maximum of the density on a bond between two like atoms of a non-metal or metalloid to those atoms.", "The remaining notes are on the crystal's structure and ground state.", "The gap in r²SCAN is typically 20 to 30% too narrow, by our tests."], "values": {"mean_charges_e": {"Ba": 1.69, "Ca": 1.63, "Si": 3.33, "B": 2.44, "O": -1.66}, "charges_of_unlike_sites_e": {"O1": -1.63, "O2": -1.62, "O3": -1.66, "O4": -1.7}, "mean_basin_volumes_Å3": {"Ba": 25.2, "Ca": 11.9, "Si": 2.8, "B": 1.2, "O": 16.0}}, "structure": {"cell": {"a": 10.947, "c": 10.296}, "sites": [["Ba", "8i", 0.2048, 0.2048, 0.4991], ["Ca", "4e", 0, 0, 0.2553], ["Si", "16j", 0.0146, 0.2987, 0.7636], ["B", "8f", 0.167, 0, 0], ["O", "8i", 0.0937, 0.0937, 0.0664], ["O", "16j", 0.0029, 0.1969, 0.3455], ["O", "16j", 0.0604, 0.2462, 0.9023], ["O", "16j", 0.1107, 0.3765, 0.2116]], "relaxed_in": "r²SCAN", "starting_structure": "a measured one from the Crystallography Open Database"}, "ground_state": {"method": "r²SCAN", "program": "our DFT code", "energy_above_hull_meV_per_atom": 0, "magnetic_order": "none"}, "notes_on_the_results": {"notes": ["The basins leave out 3% of the cell, where the density is under 0.001 electrons per bohr³."]}, "run_times": {"this_property": ["Our DFT code, r²SCAN single point with Bader charges (46 atoms, 4×4×4 k-mesh): 27 s on 16 vCPUs (AMD EPYC)."]}}